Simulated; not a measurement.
{"series": "CH3CH(CH3)NCHCNC(CH2)CH3*, on the clean faces of conductors", "what_changes": "the face", "about": "These values are gathered from the members' own records, and the series may have further members that aren't given here. A pair of members is compared in the methods that have both. The methods disagree on it if two put it in opposite orders, each by more than any stated margin, and it's otherwise too close to tell if one is within that margin. Signs are counted likewise. A percentage is null where the mean size is within the margin. Agreement between methods doesn't show that they're right.", "quantities": [{"quantity": "the energy of 8 CH4(g) + 2 NH3(g) → CH3CH(CH3)NCHCNC(CH2)CH3* + 12.5 H2(g), in eV", "methods_and_checks": ["Plane-wave PAW DFT. rev-vdW-DF2 made the structures and vibrations, from starts that learned potentials proposed, and r²SCAN+rVV10, optB88-vdW and RPBE are single points on those structures. optB88-vdW is close kin to rev-vdW-DF2, so their agreement shows little, and RPBE has no dispersion, so it binds large fragments too weakly. A star marks what is adsorbed. Each fragment is alone in its cell on a clean face, where a film that grows is crowded and rough. Energies are electronic, with no zero-point energy unless they say so. Against 9 binding energies of H, O and small molecules on Ru, Rh and Ir, derived from measurements, the mean absolute error was 0.33 eV (29% of the mean size) in rev-vdW-DF2, 0.49 (43%) in r²SCAN+rVV10, 0.33 (29%) in optB88-vdW and 0.29 (25%) in RPBE. In rev-vdW-DF2, all of them were too strong. RPBE's error is mostly that of NH₃ and two alkanes, which it binds too weakly or not at all. In rev-vdW-DF2, 7 differences between them of over 0.2 eV (0.61 on average) were 25% off, and 100% had the right sign. So rev-vdW-DF2 missed our pass mark (0.2 eV and 25%, with differences under 50% off and 85% right in sign). Trends between faces are barely tested. No measured case had a halogen, a precursor or a large ligand, or was on Mo or a compound."], "members": [{"member": "Ni(111)", "note": "It changes the cell's moment by -2.5 μB in rev-vdW-DF2, but by -0.4 in r²SCAN+rVV10, so their magnetic states may differ.", "rev-vdW-DF2": 6.91, "r²SCAN+rVV10": 7.69, "optB88-vdW": 6.9, "RPBE": 10.84}, {"member": "NiSi₂(111)", "rev-vdW-DF2": 7.17, "r²SCAN+rVV10": 8.07, "optB88-vdW": 6.99, "RPBE": 10.26}, {"member": "δ-Ni₂Si(100)", "rev-vdW-DF2": 7.1, "r²SCAN+rVV10": 8.03, "optB88-vdW": 6.91, "RPBE": 10.1}], "agreement": {"margin": 0.05, "all methods but RPBE": {"on_each_member's_sign": {"agree": 3, "disagree": 0}, "on_each_pair's_order": {"agree": 1, "disagree": 0, "too_close_to_tell": 2}}, "all methods": {"on_each_member's_sign": {"agree": 3, "disagree": 0}, "on_each_pair's_order": {"agree": 0, "disagree": 2, "too_close_to_tell": 1}}, "r²SCAN+rVV10 against rev-vdW-DF2": {"on_each_member's_sign": {"agree": 3, "disagree": 0}, "on_each_pair's_order": {"agree": 2, "disagree": 0, "too_close_to_tell": 1}, "mean_difference": 0.87, "mean_absolute_difference_as_percent_of_the_mean_size": 12.3, "mean_absolute_difference_in_changes_between_members_as_percent_of_their_mean_size": 57.7}, "optB88-vdW against rev-vdW-DF2": {"on_each_member's_sign": {"agree": 3, "disagree": 0}, "on_each_pair's_order": {"agree": 2, "disagree": 0, "too_close_to_tell": 1}, "mean_difference": -0.127, "mean_absolute_difference_as_percent_of_the_mean_size": 1.8, "mean_absolute_difference_in_changes_between_members_as_percent_of_their_mean_size": 69.2}, "RPBE against rev-vdW-DF2": {"on_each_member's_sign": {"agree": 3, "disagree": 0}, "on_each_pair's_order": {"agree": 1, "disagree": 2}, "mean_difference": 3.34, "mean_absolute_difference_as_percent_of_the_mean_size": 47.3, "mean_absolute_difference_in_changes_between_members_as_percent_of_their_mean_size": 357.7}}}]}